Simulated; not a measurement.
{"formula": "InAl3P4", "space_group": "P-43m", "property": "point defect", "of": {"defect": "interstitial Al"}, "method": {"name": "r²SCAN supercell at one k-point, searched from several starting structures in PBEsol, corrected for its size, and set against HSE06's band edges, with the energies of the states that are stable or nearly so from a larger supercell of 96 atoms", "program": "VASP 6.6.1, with our DFT code for the band edges and the permittivity, and pydefect 0.10.1 for the correction", "known_error": "This sort of defect wasn't checked systematically, but donors' levels deeper than 0.1 eV were 0.4 eV from measured ones on average, and anion vacancies' 0.6 eV; formation energies were 0.5 eV off for Schottky and Frenkel pairs, nearly all in halides, and a like calculation of neutral oxygen vacancies was 0.8 eV off; those tests had no larger supercell."}, "notes": ["The remaining notes are on the crystal's structure and ground state.", "The gap in r²SCAN is typically 20 to 30% too narrow, by our tests."], "caution": "Some of these results are doubtful; see the notes after them.", "structure": {"cell": {"a": 5.58}, "sites": [["In", "1a", 0, 0, 0], ["Al", "3c", 0, 0.5, 0.5], ["P", "4e", 0.261, 0.261, 0.261]], "relaxed_in": "r²SCAN", "starting_structure": "an ordered model of a disordered alloy, made by putting other elements into a structure from the Materials Project or the Crystallography Open Database and relaxing it with the learned potential PET-OMat"}, "values": {"host_band_gap_eV": 2.41, "stable_charges": [3, 2, 1, 0], "further_charges_may_be_stable": true, "transition_levels": [{"charges": "+3/+2", "above_valence_band_eV": 1.26, "below_conduction_band_eV": 1.15}, {"charges": "+2/+1", "above_valence_band_eV": 1.81, "below_conduction_band_eV": 0.6}, {"charges": "+1/0", "above_valence_band_eV": 2.33, "below_conduction_band_eV": 0.08, "kind": "shallow donor"}], "formation_energy_with_fermi_level_at_valence_band_top_eV": {"+3": -0.32, "+2": 0.94, "+1": 2.75, "0": 5.08}, "formation_energy_with_fermi_level_in_mid_gap_eV": 3.29, "growth_for_these_energies": {"favours_the_defect": "most", "chemical_potentials_from_elements_at_0_K_eV": {"Al": -0.74}, "in_equilibrium_with": ["the phases into which the crystal would decompose, in its place", "elemental In", "solid AlP from the Materials Project"]}, "opposite_growth": {"chemical_potentials_from_elements_at_0_K_eV": {"Al": -1.49}, "in_equilibrium_with": ["the phases into which the crystal would decompose, in its place", "elemental P", "solid InP from the Materials Project"], "adds_to_formation_energy_eV": 0.76}, "unpaired_electrons": {"+3": 0, "+2": 1, "+1": 0}, "capture_of_a_carrier": {"charge_before": 2, "captures": "hole", "zero_phonon_line_eV": 1.26, "relaxation_energy_eV": 0.12, "mean_phonon_energy_meV": null, "huang_rhys_factor": null, "classical_barrier_to_nonradiative_capture_eV": null, "emission_peak_if_radiative_eV": 1.14, "emission_width_at_300_K_eV": 0.18}}, "ground_state": {"method": "r²SCAN", "program": "our DFT code", "energy_above_hull_meV_per_atom": 12, "magnetic_order": "none"}, "notes_on_the_results": {"notes": ["Charges from +3 to +1 were calculated, in a supercell of 48 atoms whose images lie 9.7 Å apart. There, at one mean-value k-point, away from Γ, VASP relaxed 13 defect structures with PBEsol, and then, with r²SCAN, the best at each charge that the defect held. A relaxation stops, often at its first step in the second functional, once it is predicted to gain under 4 meV more in the first or 8 meV in the second, and that gain is counted. One that runs out of steps may have up to 50 meV left. The size correction (after Kumagai and Oba) uses a static permittivity of 10.2.", "Aligned by the mean electrostatic potential, HSE06's valence-band top lies 0.30 eV below r²SCAN's, and its conduction-band bottom 0.05 eV above r²SCAN's, whose gap is 2.06 eV with the supercell's settings. Unless it is said below, a deep level stays put while those edges move, so its depth changes by that edge's shift.", "With r²SCAN, VASP also relaxed the states that are stable or nearly so in a larger supercell, of 96 atoms whose images lie 13.7 Å apart, and corrected them likewise. That changed their energies by −0.04 eV at +3, −0.11 eV at +2 and −0.06 eV at +1. The results include those changes, while the structures, the relaxation that follows a capture and any other state's energy are the first cell's. Counting from the valence-band top, the first cell alone gave (+3/+2) at 1.33 eV; (+2/+1) at 1.76 eV; (+1/0) shallow, about 0.078 eV from the conduction-band bottom by a hydrogen-like model.", "The level (+1/0) is shallow: no supercell had that charge, and a hydrogen-like model with a calculated band mass of 0.6 free-electron masses binds it by roughly 0.078 eV.", "At a charge of +3, it has 4 P at 2.32 Å. At a charge of +2, with one unpaired electron, it has 4 P at 2.34 Å. At a charge of +1, it has 3 Al at 2.64 Å, 6 P at 2.68 to 2.84 Å and 1 In at 2.69 Å.", "These energies put the crystal 12 meV per atom above its competing phases of other formulas, which is within the functional's error, so it is taken as level with them, which narrows the chemical potentials' range or fixes them. From its element at 0 K, whatever else that would form, it costs 0.74 eV less.", "At a charge of +2 the defect can capture a hole from the valence-band top, which frees 1.26 eV. The atoms then move, by 0.7 amu^½ Å in mass-weighted distance, and give 0.12 eV to phonons, so the emission peaks at 1.14 eV. Of that relaxation, 0.08 eV is the correction for the cell's size, mostly for the ions' polarisation beyond it. The motion and its forces are only those within the cell. They relax too little within the cell for the phonons' energy to be told from noise, but by a classical estimate the band is 0.18 eV wide at half its height at 300 K. As it came, that energy is 41 meV, for a Huang–Rhys factor of 2.9, which is only for information. The two states' parabolas cross 2.7 eV up, which is the classical barrier to capture without light. Any error in HSE06's gap passes into these energies. With so little relaxation the barrier can't be told from noise either. In our tests in GaN, this method's emission peaks were 0.15 to 0.9 eV too low.", "No run was made at a charge of 0, so a deeper state there isn't ruled out. No run was made at a negative charge, since the search stops where PBEsol shows no level of the defect's own for more electrons, so such a state isn't ruled out.", "With the Fermi level less than 0.11 eV above the valence-band top its energy is below zero, so it would form until it had pushed the Fermi level back.", "The size correction reaches 2.0 eV in the first supercell, so the energy at a charge of +3 is less sure. Each charge's spin was chosen in PBEsol, at a k-point that splits degenerate levels, so a higher one may be the true one. Only its likeliest places were calculated, so a lower one may have been missed. Only the nearest neighbours are listed, so longer bonds may be left out. HSE06 often makes so wide a gap too narrow, by a few tenths of an eV or, in the widest, by over 2 eV, so levels may lie further from one edge or both than is given, and one just inside the true gap may be missed. The edges' error also passes into the formation energies of charged states, and of those with a shallow or localised carrier."]}, "run_times": {"this_property": ["Our DFT code, r²SCAN single point (8 atoms, 54 k-points): 6 s on 4 vCPUs (AMD EPYC).", "Our DFT code, HSE06 single point (8 atoms, 54 k-points): 10 s on 16 vCPUs (AMD EPYC).", "Our DFT code, r²SCAN single point with band energies (8 atoms, 108 k-points, bands at 4 k-points): 5 s on 4 vCPUs (AMD EPYC).", "Our DFT code, r²SCAN DFPT Γ-point phonons, permittivity and Born charges with their ground state (8 atoms, 5×5×5 k-mesh, 5×5×5 k-mesh for the density and further k-points of its own for the field's response): 13 s on 16 vCPUs (AMD EPYC).", "pydefect, finite-size charge corrections, 21 runs: 2 to 3 s each on 4 vCPUs, summing to 47 s.", "Its runs, timed or not, include those on the perfect crystal, and any on an element, but not those behind its hull of competing phases."]}}